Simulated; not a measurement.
{"formula": "ScPd2Ga2", "space_group": "Pmmn", "property": "Bader charges", "method": {"name": "r²SCAN, with Bader's analysis of the density", "program": "our DFT code", "known_error": "In our tests on over 100 crystals, our DFT code's and VASP's mean charges of an element differed by 0.01 e in the median, and by about 0.3 e at most, in perchlorates, where our DFT code's match a calculation with all the electrons."}, "notes": ["Sites are numbered by element in the order of the structure's list, and are given only where an element's atoms differ by 0.05 e or more.", "A Bader charge is not an oxidation state: in a salt it's usually smaller, and in an alloy it also counts how the atoms share the space.", "Our own script averages the atoms' charges, and gives any maximum of the density on a bond between two like atoms of a non-metal or metalloid to those atoms.", "Electrons between the atoms, as in an electride, count as an atom's unless the density has a maximum there."], "structure": {"origin_choice": 2, "cell": {"a": 3.335, "b": 4.33, "c": 11.546}, "sites": [["Sc", "2a", 0.25, 0.25, 0.2488], ["Pd", "2a", 0.25, 0.25, 0.6468], ["Pd", "2b", 0.25, 0.75, 0.9697], ["Ga", "2a", 0.25, 0.25, 0.8614], ["Ga", "2b", 0.25, 0.75, 0.5249]], "relaxed_in": "r²SCAN", "starting_structure": "a calculated one from the Alexandria database"}, "values": {"mean_charges_e": {"Sc": 1.61, "Pd": -0.94, "Ga": 0.13}, "charges_of_unlike_sites_e": {"Pd1": -1.2, "Pd2": -0.68, "Ga1": 0.06, "Ga2": 0.2}, "mean_basin_volumes_Å3": {"Sc": 11.7, "Pd": 20.3, "Ga": 15.5}}, "ground_state": {"method": "r²SCAN", "program": "our DFT code", "energy_above_hull_meV_per_atom": 87, "magnetic_order": "none"}, "run_times": {"this_property": ["Our DFT code, r²SCAN single point with Bader charges (10 atoms, 480 k-points): 51 s on 4 vCPUs (Intel Xeon)."]}}